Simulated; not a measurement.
{"formula": "C22H28Br2N4O2PtS2", "space_group": "P-1", "property": "electric field gradients and quadrupole couplings", "method": {"name": "r²SCAN+rVV10", "program": "dft", "known_error": "In our tests on 74 crystals, 83 quadrupole couplings of various elements lay typically 10% from the measured ones, and within 25% four times in five, though small ones can be far off."}, "notes": ["The gradients are for atoms at rest. Vzz is the tensor's principal value of largest size. A coupling is the size of eQVzz/h, for the isotope's tabulated quadrupole moment Q (Stone, IAEA, INDC(NDS)-0833, 2021). A site's number counts its element's sites in the structure's order.", "Spin–orbit coupling is left out, which can move the gradients at and beside Pt. In our tests it moved some heavy elements' by next to nothing, and Bi's in Bi₂Se₃ by over half.", "Our tests had no ²H, and no ¹⁴N in a molecule. Where water or a CH₃, NH₃ or NH₄ group turns, a measured coupling is an average, and can be far smaller.", "The remaining notes are on the crystal's structure and ground state.", "In a crystal of molecules, the gap in r²SCAN+rVV10 was typically 35 to 45% narrower than by G₀W₀ in our tests.", "With spin–orbit coupling a gap in r²SCAN+rVV10 is usually too narrow, so it needn't be nearer the real one than the gap without."], "caution": "Some of these results are doubtful; see the notes after them.", "structure": {"cell": {"a": 8.366, "b": 8.76, "c": 9.72, "alpha": 104.89, "beta": 111.53, "gamma": 97.87}, "sites": [["N", "2i", 0.0826, 0.2737, 0.6726], ["N", "2i", 0.1281, 0.9576, 0.3746], ["H", "2i", 0.0048, 0.2597, 0.5583], ["H", "2i", 0.1545, 0.0477, 0.3316], ["H", "2i", 0.1398, 0.5693, 0.6352], ["H", "2i", 0.1588, 0.5548, 0.1439], ["H", "2i", 0.2167, 0.4825, 0.8704], ["H", "2i", 0.2629, 0.4456, 0.5668], ["H", "2i", 0.2492, 0.7575, 0.0306], ["H", "2i", 0.355, 0.3709, 0.8134], ["H", "2i", 0.3455, 0.5751, 0.415], ["H", "2i", 0.378, 0.2095, 0.4267], ["H", "2i", 0.4181, 0.7378, 0.8733], ["H", "2i", 0.4379, 0.7392, 0.6999], ["H", "2i", 0.4654, 0.0286, 0.8129], ["H", "2i", 0.4578, 0.3844, 0.1956], ["Pt", "1a", 0, 0, 0], ["C", "2i", 0.0252, 0.1622, 0.7252], ["C", "2i", 0.2354, 0.4139, 0.7684], ["C", "2i", 0.2368, 0.9699, 0.5262], ["C", "2i", 0.2567, 0.5211, 0.6728], ["C", "2i", 0.281, 0.6514, 0.2124], ["C", "2i", 0.3328, 0.7636, 0.1484], ["C", "2i", 0.3864, 0.6624, 0.3652], ["C", "2i", 0.4021, 0.1042, 0.6106], ["C", "2i", 0.4236, 0.6611, 0.7678], ["C", "2i", 0.4563, 0.2154, 0.5458], ["C", "2i", 0.491, 0.8845, 0.2358], ["O", "2i", 0.1984, 0.8736, 0.5881], ["S", "2i", 0.1426, 0.1735, 0.9141], ["Br", "2i", 0.0541, 0.247, 0.2181]], "relaxed_in": "r²SCAN+rVV10", "starting_structure": "a measured one from the Crystallography Open Database"}, "values": {"sites": {"N1": {"Vzz_1e21_V_per_m2": -6.1, "asymmetry": 0.53, "isotope": "14N", "quadrupole_coupling_size_MHz": 3.01, "highest_NQR_line_MHz": 2.66}, "N2": {"Vzz_1e21_V_per_m2": -6.97, "asymmetry": 0.48, "isotope": "14N", "quadrupole_coupling_size_MHz": 3.44, "highest_NQR_line_MHz": 3.0}, "H1": {"Vzz_1e21_V_per_m2": 2.94, "asymmetry": 0.19, "isotope": "2H", "quadrupole_coupling_size_MHz": 0.203, "highest_NQR_line_MHz": 0.162}, "H2": {"Vzz_1e21_V_per_m2": 3.24, "asymmetry": 0.21, "isotope": "2H", "quadrupole_coupling_size_MHz": 0.224, "highest_NQR_line_MHz": 0.18}, "H3": {"Vzz_1e21_V_per_m2": 2.72, "asymmetry": 0.02, "isotope": "2H", "quadrupole_coupling_size_MHz": 0.188, "highest_NQR_line_MHz": 0.142}, "H4": {"Vzz_1e21_V_per_m2": 2.83, "asymmetry": 0.05, "isotope": "2H", "quadrupole_coupling_size_MHz": 0.196, "highest_NQR_line_MHz": 0.149}, "H5": {"Vzz_1e21_V_per_m2": 2.66, "asymmetry": 0.07, "isotope": "2H", "quadrupole_coupling_size_MHz": 0.184, "highest_NQR_line_MHz": 0.141}, "H6": {"Vzz_1e21_V_per_m2": 2.71, "asymmetry": 0.04, "isotope": "2H", "quadrupole_coupling_size_MHz": 0.187, "highest_NQR_line_MHz": 0.142}, "H7": {"Vzz_1e21_V_per_m2": 2.81, "asymmetry": 0.06, "isotope": "2H", "quadrupole_coupling_size_MHz": 0.194, "highest_NQR_line_MHz": 0.148}, "H8": {"Vzz_1e21_V_per_m2": 2.63, "asymmetry": 0.07, "isotope": "2H", "quadrupole_coupling_size_MHz": 0.182, "highest_NQR_line_MHz": 0.14}, "H9": {"Vzz_1e21_V_per_m2": 2.88, "asymmetry": 0.06, "isotope": "2H", "quadrupole_coupling_size_MHz": 0.199, "highest_NQR_line_MHz": 0.152}, "H10": {"Vzz_1e21_V_per_m2": 2.8, "asymmetry": 0.1, "isotope": "2H", "quadrupole_coupling_size_MHz": 0.193, "highest_NQR_line_MHz": 0.15}, "H11": {"Vzz_1e21_V_per_m2": 2.81, "asymmetry": 0.04, "isotope": "2H", "quadrupole_coupling_size_MHz": 0.194, "highest_NQR_line_MHz": 0.148}, "H12": {"Vzz_1e21_V_per_m2": 2.86, "asymmetry": 0.03, "isotope": "2H", "quadrupole_coupling_size_MHz": 0.197, "highest_NQR_line_MHz": 0.15}, "H13": {"Vzz_1e21_V_per_m2": 2.85, "asymmetry": 0.04, "isotope": "2H", "quadrupole_coupling_size_MHz": 0.197, "highest_NQR_line_MHz": 0.15}, "H14": {"Vzz_1e21_V_per_m2": 2.78, "asymmetry": 0.03, "isotope": "2H", "quadrupole_coupling_size_MHz": 0.192, "highest_NQR_line_MHz": 0.146}, "Pt": {"Vzz_1e21_V_per_m2": null}, "C1": {"Vzz_1e21_V_per_m2": 2.04, "asymmetry": 0.86}, "C2": {"Vzz_1e21_V_per_m2": 3.48, "asymmetry": 0.06}, "C3": {"Vzz_1e21_V_per_m2": 3.29, "asymmetry": 0.88}, "C4": {"Vzz_1e21_V_per_m2": 0.78, "asymmetry": 0.73}, "C5": {"Vzz_1e21_V_per_m2": 3.53, "asymmetry": 0.06}, "C6": {"Vzz_1e21_V_per_m2": 3.29, "asymmetry": 0.04}, "C7": {"Vzz_1e21_V_per_m2": 3.05, "asymmetry": 0.08}, "C8": {"Vzz_1e21_V_per_m2": 1.98, "asymmetry": 0.85}, "C9": {"Vzz_1e21_V_per_m2": 0.76, "asymmetry": 0.38}, "C10": {"Vzz_1e21_V_per_m2": 3.07, "asymmetry": 0.13}, "C11": {"Vzz_1e21_V_per_m2": 3.47, "asymmetry": 0.17}, "O": {"Vzz_1e21_V_per_m2": -15.3, "asymmetry": 0.11, "isotope": "17O", "quadrupole_coupling_size_MHz": 9.47, "highest_NQR_line_MHz": 2.83}, "S": {"Vzz_1e21_V_per_m2": 18.6, "asymmetry": 0.29, "isotope": "33S", "quadrupole_coupling_size_MHz": 31.1, "highest_NQR_line_MHz": 15.8}, "Br": {"Vzz_1e21_V_per_m2": 45.3, "asymmetry": 0.28, "Vzz_axis": "towards a neighbouring Pt", "isotope": "79Br", "quadrupole_coupling_size_MHz": 338, "highest_NQR_line_MHz": 171}}}, "ground_state": {"method": "r²SCAN+rVV10", "program": "dft", "energy_above_hull_meV_per_atom": 168, "magnetic_order": "none"}, "notes_on_the_results": {"notes": ["In 10²¹ V/m², Vzz comes out as −11.7 (asymmetry 0.99) at Pt. That isn't given as a value, since it's what is left of large parts that cancel, on which our codes have disagreed.", "By Löwdin's projections, Br's p orbital along the axis of Vzz holds 1.56 electrons, and the two across it 1.94 each on average. These counts move charge from anions to cations, so they compare only between sites with like neighbours, and to about 0.03 electron. In our tests such counts followed large changes of a gradient, but not always those of about 10%.", "Where the asymmetry is near 1, Vzz's sign and axis say little."]}, "run_times": {"this_property": ["r²SCAN+rVV10 single point with electric field gradients (61 atoms, 80 k-points): 30 s on 16 vCPUs (Intel Xeon).", "r²SCAN+rVV10 single point (61 atoms, 80 k-points): 41 s on 16 vCPUs (AMD EPYC).", "Together these used 19 vCPU-minutes."]}}